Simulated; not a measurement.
{"formula": "BaZnOTe", "space_group": "P6_3mc", "property": "infrared spectrum", "method": {"name": "r²SCAN+rVV10, from the harmonic vibrations at Γ and the Born charges, with the response to a field in r²SCAN", "program": "dft", "known_error": "In our tests of r²SCAN on 200 measured infrared and Raman lines of 41 crystals, half of the frequencies were within 1.6% and nine in ten within 7%, soft ones worst, but no intensity was compared with a measurement."}, "notes": ["By symmetry, the optical modes are 4E2, seen in Raman spectra alone; 3A1 + 3E1, seen in both Raman and infrared spectra; and 4B1, seen in neither.", "Only a few kinds of bond are examined in naming a mode's motion, so it may also stretch others.", "The lines are at their harmonic, transverse frequencies. Stability away from Γ wasn't calculated. Intensities are areas, averaged over directions and for a mole of the formula as it's written. A relative one has the largest as 100, and is null where symmetry forbids the line. Brackets give the direction of the field that is absorbed. Only the main shares of the kinetic energy are given.", "The values leave out spin–orbit coupling.", "The remaining notes are on the crystal's structure and ground state.", "The gap in r²SCAN+rVV10 is typically 20 to 30% too narrow, by our tests.", "With spin–orbit coupling a gap in r²SCAN+rVV10 is usually too narrow, so it needn't be nearer the real one than the gap without."], "structure": {"cell": {"a": 4.302, "c": 12.691}, "sites": [["Ba", "2b", "1/3", "2/3", 0], ["Zn", "2a", 0, 0, 0.2037], ["O", "2a", 0, 0, 0.0549], ["Te", "2b", "1/3", "2/3", 0.285]], "relaxed_in": "r²SCAN+rVV10", "starting_structure": "a calculated one, made by putting other elements into a structure from the Materials Project or the Crystallography Open Database and relaxing it with the learned potential PET-OMat"}, "values": {"infrared_active_lines": 6, "strongest_line_cm-1": 273, "its_intensity_km_per_mol": 863, "total_intensity_km_per_mol": 1717, "highest_polar_longitudinal_frequency_cm-1": 578, "lines": [{"frequency_cm-1": 42, "symmetry": "E2", "relative_intensity": null, "raman_active": true, "kinetic_energy": "Te 38%, Ba 35%, Zn 24%"}, {"frequency_cm-1": 61, "symmetry": "E2", "relative_intensity": null, "raman_active": true, "kinetic_energy": "Ba 58%, Te 30%"}, {"frequency_cm-1": 74, "symmetry": "E1 (⊥ c)", "relative_intensity": 2, "raman_active": true, "kinetic_energy": "Ba 54%, Te 31%"}, {"frequency_cm-1": 75, "symmetry": "B1", "relative_intensity": null, "raman_active": false, "kinetic_energy": "Te 37%, Ba 29%, Zn 28%"}, {"frequency_cm-1": 110, "symmetry": "B1", "relative_intensity": null, "raman_active": false, "kinetic_energy": "Ba 55%, Te 45%"}, {"frequency_cm-1": 115, "symmetry": "A1 (∥ c)", "relative_intensity": 9, "raman_active": true, "kinetic_energy": "Ba 54%, Te 45%"}, {"frequency_cm-1": 145, "symmetry": "E1 (⊥ c)", "relative_intensity": 27, "raman_active": true, "kinetic_energy": "Zn 68%, Te 32%", "motion": "stretches Zn–Te"}, {"frequency_cm-1": 145, "symmetry": "E2", "relative_intensity": null, "raman_active": true, "kinetic_energy": "Zn 67%, Te 32%", "motion": "stretches Zn–Te"}, {"frequency_cm-1": 171, "symmetry": "A1 (∥ c)", "relative_intensity": 0, "raman_active": true, "kinetic_energy": "Zn 66%, Te 18%", "motion": "shifts ZnO groups"}, {"frequency_cm-1": 177, "symmetry": "B1", "relative_intensity": null, "raman_active": false, "kinetic_energy": "Zn 59%, Te 19%", "motion": "shifts ZnO groups"}, {"frequency_cm-1": 273, "symmetry": "E1 (⊥ c)", "relative_intensity": 100, "raman_active": true, "kinetic_energy": "O 93%", "motion": "turns ZnO groups"}, {"frequency_cm-1": 276, "symmetry": "E2", "relative_intensity": null, "raman_active": true, "kinetic_energy": "O 93%", "motion": "turns ZnO groups"}, {"frequency_cm-1": 525, "symmetry": "A1 (∥ c)", "relative_intensity": 61, "raman_active": true, "kinetic_energy": "O 86%", "motion": "stretches Zn–O"}, {"frequency_cm-1": 578, "symmetry": "B1", "relative_intensity": null, "raman_active": false, "kinetic_energy": "O 87%", "motion": "stretches Zn–O"}]}, "ground_state": {"method": "r²SCAN+rVV10", "program": "dft", "energy_above_hull_meV_per_atom": 34, "magnetic_order": "none"}, "notes_on_the_results": {"notes": ["The Born charges, as means over directions and each element's atoms, are 2.69 for Ba, 2.04 for Zn, −2.63 for O and −2.10 for Te. A line's dipole needn't follow from the mean Born charges, since their principal values run from −2.41 to −1.48 for Te."]}, "run_times": {"this_property": ["r²SCAN+rVV10 finite-difference Γ-point phonons with their ground state (8 atoms, 147 k-points): 30 s on 16 vCPUs (AMD EPYC).", "r²SCAN DFPT permittivity and Born charges with their ground state (8 atoms, 147 k-points, 243-point k-mesh for the density and further k-points of its own for the field's response): 35 s on 16 vCPUs (AMD EPYC).", "Together these used 17 vCPU-minutes."]}}